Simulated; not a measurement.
{"title": "A matched pair for the selective deposition of HfO₂: Hf(NMe₂)₄, with aniline as the inhibitor, on H-terminated SiGe and on HfO₂", "precursor": "Hf(NMe₂)₄ [tetrakis(dimethylamido)hafnium]", "inhibitor": "aniline", "co-reactant": "H₂O [water]", "series": ["Selective deposition: Hf(NMe₂)₄ [tetrakis(dimethylamido)hafnium], after aniline, on two surfaces. The first is each member in turn, and the second is amorphous HfO₂ with 6.7 OH per nm²"], "method": "Plane-wave PAW DFT, on periodic slabs. Learned potentials quenched any glass and proposed the poses and paths, and r²SCAN+rVV10 refined the lowest, so it gives the structures, bond lengths and charges. The other functionals' energies are single points on those structures, with hybrids only where the slab has a gap. A lower pose or path may exist, and only a few sorts of first reaction were searched. On a layer those were up to three sorts at what is left of the surface, and one attack on the inhibitor.", "known_errors": "Such calculations failed our test of whether they predict a measured selectivity. A kinetic rule, which we fixed beforehand, turned their energies into a call of growth on one surface, on the other, or with no selectivity. It was right for 22 of 50 published cases (44%), where always saying “no selectivity” is right for 25. Of the 25 selective cases it got 6 and had 3 backwards, and it called 9 of the other 25 selective. Where all the functionals agreed it was right for 19 of 38. On 24 further cases it got 11, as does that same guess. This tests the slabs, the energies and that rule together, and says nothing of any one energy's accuracy. The simpler comparisons of rates that are given here weren't tested themselves, and neither they nor the methods' agreement should be read as a forecast of whether or where a film grows. Each surface is one small, ideal patch, which is taken to stay as it is. A rate is that of the most reactive site that was found, however scarce, so a face with few such sites can seem as reactive as one with many. Steps, grain boundaries, dirt, later reactions, the precursor's decomposition in the gas and the growth of nuclei are left out, so a ratio of first steps' rates isn't a film's selectivity. This method's transition states missed our check against measurements: r²SCAN+rVV10 put 18 of 19, mostly of small molecules on silicon and metals, lower against the gas than experiments do, and was off by 0.38 eV on average (76% of their mean size, or 3.7 decades in a rate at 250 °C), and rev-vdW-DF2 by 0.30 eV (59%). A second check judged r²SCAN+rVV10's mean errors by pass marks that we fixed beforehand. Its measurements are mostly of small molecules, and its desorptions mostly of weakly bound ones, near 200 K. The 55 free-energy barriers to desorption from metals were 22% off, mostly too high, which passes, but is no better than guessing one value for all (rev-vdW-DF2 was 30% off, mostly too low, and misses). Without Au and Ag r²SCAN+rVV10's error is 32%, which would miss. The 31 on bare oxides and graphite were 18% off, which passes (rev-vdW-DF2 was 29% off, and misses). The 20 prefactors of desorption were 1.5 decades off, mostly too high, which only just passes, but is no better than guessing one value for all. The 16 free-energy barriers to a first reaction on metals were 26% off, mostly too low, which misses (rev-vdW-DF2 was 26% off, mostly too low, and misses). The 14 free-energy barriers to a layer's decomposition on metals were 51% off, mostly too high, which misses, and is no better than guessing one value for all (rev-vdW-DF2 was 50% off, and misses). The worst was four times too high, in a perfect layer that left its fragments no free site, and 3 more layers gave no value. The 10 chances that a precursor reacts at a collision were 4.2 decades off, too high in 8, which misses, and is no better than guessing one value for all (rev-vdW-DF2 was 4.0 decades off, too high in 8, and misses). About half of those references are our estimates from the dose that saturates a face, whereas the calculation is for its best site. The 12 chances that H₂ or CH₄ reacts at a collision with a metal were 1.6 decades off, too high in 12, which passes (rev-vdW-DF2 was 1.0 decades off, too high in 10, and passes). The 43 full layers' densities were 27% off, which misses. On metals the outcome was right for 42 of 43 molecules that react on heating, and 18 of 27 that leave whole, which misses. Another 5 of its slowest cases hadn't ended. No rate was checked for a precursor of Mo, Ru or Hf, on a native oxide, or for any precursor on a layer. Our H-terminated SiGe(100) is taken to keep all its H, but a dimer's loss of H₂ costs only 1.7 eV on average in r²SCAN+rVV10. So a hot face has some bare dimers, whose reactions are left out, and can outweigh those that are given.", "definitions": "Energies are electronic ones, in eV, with no zero-point term. A binding energy, a top and a reaction energy count from the surface and the molecule apart, and are negative where they lie lower. A reaction's top is its highest saddle, or what stands in for one, and its products may lie higher still. Its barrier is that top above the whole molecule's bound state, as it's given. No barrier was searched between that state and the gas or a path's start, so the desorption barrier is taken as the binding's size. A reaction's values are those of the site where its path was followed, and its product may lie lower at another. A table of the fastest reaction's rates takes each method's own fastest at each temperature. But on a layer each reaction's way in from the gas was followed too, and gives the top where it's the harder step. A layer's loss counts from the intact layer, with any co-reactant apart. It's that of one of the better-held molecules, so a weaker one may go sooner, and the last ones later. A method that has no value for it is given r²SCAN+rVV10's in the fates. Those and the uptakes are a freshly dosed layer's, before any co-reactant. A star marks what is bound to the surface, and ·H a molecule or ligand that has taken up a hydrogen.", "rates": {"about": "Rates are by transition-state theory, from each named method's energies on r²SCAN+rVV10's structures, with a value for each temperature. The spread is the range of the methods' logarithms. rev-vdW-DF2 and optB88-vdW are close kin, so their agreement shows little. Gases are ideal, with their translation, rigid rotation, symmetry number and spin. Calculated vibrations are r²SCAN+rVV10's harmonic ones, of the whole molecule and of the surface's light atoms that it engages. A small imaginary one counts as real, and any under 50 cm⁻¹ is raised to that. Estimated vibrations come from a rule of ours, which turns a gas's rigid motions into soft vibrations and is fitted to calculated ones, so their prefactors are only typical ones. On 919 calculated states, most of them outside that fit, it misses the free energy's thermal part by 12% on average (about 13-fold in a rate at 280 °C), and by far more with bulky ligands, so it's shifted to match a like calculated state where there is one. For a bulky precursor that is bonded or reacting on an insulator's layer, that shift instead comes from fits of ours to how tightly its structure is held, made on about 4,000 calculated states. With each face left out in turn, they miss those states' thermal part by 5% on average (about threefold in a rate at 250 °C). They're less sure in the most crowded states, and at a top that is no saddle. Every site is taken to cover 0.2 nm², to match the calculated one, to ignore its neighbours and to trap each molecule that strikes it while it's empty. Desorption follows from that by detailed balance. “At once” marks a constant over kT/h, about 10¹³ s⁻¹, where this theory fails and no spread is given. A reaction's rate is how fast an unreacted site is converted for good, if that were its only reaction. A product can fall back until its by-product leaves, or until a further step uses it up, which is assumed to take a second. Only the time that a site spends unreacted is counted, so a rate can exceed that step's. A layer's group that leaves as a molecule counts as lost only once it's in the gas. The rate includes the wait for a molecule, so it can't exceed the collisions, and methods that all reach that limit may still differ on the barrier. Tunnelling, other conformers and a weakly bound molecule's free gliding are left out, so the spread isn't the whole error. These are single steps on an ideal face, and not rates of growth.", "celsius": [150, 250, 350], "pressures_Pa": {"precursor": 10, "inhibitor": 100, "co-reactant": 100}}, "surfaces": {"H-terminated SiGe": {"is": "Si₀.₅Ge₀.₅(100)-(2×1), with one H on each dimer atom", "note": "The alloy is one random arrangement, with each layer half Ge and every dimer Si–Ge, whereas Ge gathers at a real face.", "slab's_band_edges_from_the_vacuum_eV": {"r²SCAN+rVV10": {"highest_filled": -5.06, "lowest_empty": -3.38}, "HSE06-D3(BJ)": {"highest_filled": -5.27, "lowest_empty": -3.2}}}, "HfO₂": {"is": "amorphous HfO₂ with 6.7 OH per nm²", "note": "This is one patch of 1.2 nm² of one glass, whose sites differ from each other and from other patches'.", "slab's_band_edges_from_the_vacuum_eV": {"r²SCAN+rVV10": {"highest_filled": -5.69, "lowest_empty": -1.4}, "HSE06-D3(BJ)": {"highest_filled": -6.39, "lowest_empty": -1.07}}}}, "precursor_on_the_clean_surfaces": {"H-terminated SiGe": {"cell": "1.22 nm², 80 atoms before the gas, 2×2 k-points and 510 eV", "whole_molecule": {"held_by": "no bond or hydrogen bond, going by distances", "shortest_distances_Å": {"its Hf to the face's H": 3.1}, "binding_energy_eV": {"r²SCAN+rVV10": -0.69, "rev-vdW-DF2": -0.63, "optB88-vdW": -0.87, "HSE06-D3(BJ)": -0.83, "ωB97M-V": -0.81, "spread": "0.24 eV (35%)"}, "vibrations": "calculated", "desorption": {"log10_rate_constant_per_second": {"r²SCAN+rVV10": [11.9, "at once", "at once"], "rev-vdW-DF2": [12.6, "at once", "at once"], "optB88-vdW": [9.8, 11.6, 12.7], "HSE06-D3(BJ)": [10.2, 11.9, 13.0], "ωB97M-V": [10.5, 12.1, "at once"], "spread": [2.8, null, null]}}}, "fastest_reaction_by_r²SCAN+rVV10_at_250_C": {"equation": "Ge–H* + Hf(NMe₂)₄ → Ge–Hf(NMe₂)₃* + HNMe₂", "sort": "exchange of its NMe₂ with the face's Ge–H", "lengths_at_its_top_Å": {"Ge–H, parting": 1.76, "H–N, forming": 1.43, "Hf–Ge, forming": 4.36}, "the_same_with_the_product_settled_to_a_lower_form_which_the_rates_do_not_use_eV": {"r²SCAN+rVV10": -0.46, "rev-vdW-DF2": -0.45, "optB88-vdW": -0.59, "HSE06-D3(BJ)": -0.74, "ωB97M-V": -0.55, "spread": "0.29 eV (63%)"}, "desorption_barrier_of_the_by_product_eV": {"r²SCAN+rVV10": 0.73, "rev-vdW-DF2": 0.64, "optB88-vdW": 0.73, "HSE06-D3(BJ)": 0.62, "ωB97M-V": 0.73, "spread": "0.11 eV (15%)"}, "vibrations": "calculated"}, "other_reactions": [{"equation": "Si–H* + Hf(NMe₂)₄ → Si–Hf(NMe₂)₃* + HNMe₂", "doubts": ["Some of these results are doubtful; see the notes after them."], "notes_on_the_results": {"doubts": ["Another proposed path, which might be lower, came to nothing in DFT."]}}, {"equation": "Si–H* + Hf(NMe₂)₄ → Si–NMe₂* + HfH(NMe₂)₃", "doubts": ["Its top is the highest structure on the lowest way through all that DFT's search calculated, and may be no true saddle.", "Some of these results are doubtful; see the notes after them."], "notes_on_the_results": {"doubts": ["A stretch of that way, between two like minima, has no located saddle, and a higher one may lie there."]}}]}, "HfO₂": {"cell": "1.19 nm², 105 atoms before the gas, 1×1 k-points and 540 eV", "doubts": ["Some of these results are doubtful; see the notes after them."], "whole_molecule": {"held_by": "1 bond between its Hf and the face's O, 1 bond between its N and the face's Hf and 1 hydrogen bond between its N and the face's H", "shortest_distances_Å": {"its Hf to the face's O": 2.13, "its N to the face's Hf": 2.33, "its N to the face's H": 1.88}, "its_most_stretched_bond": "Hf–N, by 11%", "bader_charge_of_the_bound_molecule_e": 0.07, "binding_energy_eV": {"r²SCAN+rVV10": -2.19, "rev-vdW-DF2": -1.83, "optB88-vdW": -2.14, "HSE06-D3(BJ)": -2.18, "ωB97M-V": -2.24, "spread": "0.41 eV (19%)"}, "vibrations": "calculated", "desorption": {"log10_rate_constant_per_second": {"r²SCAN+rVV10": [-2.5, 2.2, 5.5], "rev-vdW-DF2": [5.7, 8.3], "optB88-vdW": [-1.9, 2.7, 5.9], "HSE06-D3(BJ)": [-2.4, 2.3, 5.5], "ωB97M-V": [-3.2, 5.0]}}}, "fastest_reaction_by_r²SCAN+rVV10_at_250_C": {"equation": "O–H* + Hf(NMe₂)₄ → O–Hf(NMe₂)₃* + HNMe₂", "doubts": ["Some of these results are doubtful; see the notes after them."], "sort": "exchange of its NMe₂ with the face's O–H", "lengths_at_its_top_Å": {"O–H, parting": 1.1, "Hf–O, forming": 2.56}, "desorption_barrier_of_the_by_product_eV": {"r²SCAN+rVV10": 1.08, "rev-vdW-DF2": 0.94, "optB88-vdW": 1.08, "HSE06-D3(BJ)": 0.92, "ωB97M-V": 1.17, "spread": "0.25 eV (23%)"}, "vibrations": "calculated and estimated", "notes_on_the_results": {"doubts": ["Another proposed path, which might be lower, came to nothing in DFT."]}}, "other_reactions": [{"equation": "Hf(NMe₂)₄ → HfC₈H₂₄N₄(H)*, with what it took from the face in brackets", "no_result": "DFT followed it, but its top, its product or its rate was unsound, so its values are left out. As calculated it wasn't clearly faster than those that are given, though it might be."}, {"equation": "Hf(NMe₂)₄ → Hf(NMe₂)₃* + NMe₂*", "no_result": "DFT followed it, but its top, its product or its rate was unsound, so its values are left out. As calculated it wasn't clearly faster than those that are given, though it might be."}], "notes_on_the_results": {"doubts": ["The face has rearranged under the bound molecule, in that 1 of its Hf–O bonds parted. The binding includes that, and no barrier to it was searched for."]}}}, "inhibitor_on_the_clean_surfaces": {"H-terminated SiGe": {"cell": "1.22 nm², 80 atoms before the gas, 2×2 k-points and 510 eV", "whole_molecule": {"held_by": "no bond or hydrogen bond, going by distances", "shortest_distances_Å": {"its C to the face's H": 2.64}, "binding_energy_eV": {"r²SCAN+rVV10": -0.4, "rev-vdW-DF2": -0.39, "optB88-vdW": -0.51, "HSE06-D3(BJ)": -0.51, "ωB97M-V": -0.49, "spread": "0.12 eV (30%)"}, "vibrations": "calculated", "desorption": {"log10_rate_constant_per_second": {"r²SCAN+rVV10": [12.7, "at once", "at once"], "rev-vdW-DF2": [12.8, "at once", "at once"], "optB88-vdW": [11.3, 12.3, 12.9], "HSE06-D3(BJ)": [11.3, 12.3, 12.9], "ωB97M-V": [11.7, 12.5, 13.1], "spread": [null, null]}}}, "fastest_reaction_by_r²SCAN+rVV10_at_250_C": {"equation": "aniline → NHPh* + H*, by N–H scission, opening one of the face's Si–Ge bonds", "doubts": ["Some of these results are doubtful; see the notes after them."], "sort": "scission of its N–H bond", "lengths_at_its_top_Å": {"N–H, parting": 1.02, "Ge–Si, parting": 3.07, "H–Ge, forming": 2.61, "N–Si, forming": 1.98}, "reaction_energy_eV": {"r²SCAN+rVV10": -0.5, "rev-vdW-DF2": -0.41, "optB88-vdW": -0.59, "HSE06-D3(BJ)": -0.53, "ωB97M-V": -0.63, "spread": "0.22 eV (44%)"}, "vibrations": "calculated", "log10_prefactor_per_second_at_250_C": 11.2, "notes_on_the_results": {"doubts": ["By r²SCAN+rVV10 at 250 °C its product mostly falls back, so its rate rests on the assumed further step, and would be higher if that is quicker."]}}, "other_reactions": [{"equation": "Si–H* + aniline → Si–NHPh* + H₂", "r²SCAN+rVV10": {"reaction_energy_with_the_by_product_in_the_gas_eV": -0.42}}, {"equation": "Ge–H* + aniline → Ge–NHPh* + H₂", "doubts": ["Some of these results are doubtful; see the notes after them."], "r²SCAN+rVV10": {"reaction_energy_with_the_by_product_in_the_gas_eV": -0.04}, "notes_on_the_results": {"doubts": ["Its top is a constrained structure, and no saddle."]}}]}, "HfO₂": {"cell": "1.19 nm², 105 atoms before the gas, 1×1 k-points and 540 eV", "whole_molecule": {"held_by": "1 bond between its N and the face's Hf and 1 hydrogen bond between its H and the face's O", "shortest_distances_Å": {"its N to the face's Hf": 2.45, "its H to the face's O": 1.93}, "bader_charge_of_the_bound_molecule_e": 0.05, "binding_energy_eV": {"r²SCAN+rVV10": -1.4, "rev-vdW-DF2": -1.18, "optB88-vdW": -1.42, "HSE06-D3(BJ)": -1.54}, "vibrations": "calculated", "desorption": {"log10_prefactor_per_second_at_250_C": 18.3, "log10_rate_constant_per_second": {"r²SCAN+rVV10": [3.1, 6.0, 8.0], "rev-vdW-DF2": [5.7, 8.1, 9.7], "optB88-vdW": [2.8, 5.8, 7.8], "HSE06-D3(BJ)": [1.4, 4.7, 6.9], "ωB97M-V": [1.9, 5.1, 7.2], "spread": [3.4, 2.8]}}}, "fastest_reaction_by_r²SCAN+rVV10_at_250_C": {"equation": "OH* + aniline → NHPh* + H₂O", "sort": "condensation of its N–H with the face's O–H group", "lengths_at_its_top_Å": {"N–H, parting": 1.44, "H–O, forming": 1.11, "Hf–N, forming": 2.28}, "reaction_energy_with_the_by_product_in_the_gas_eV": {"r²SCAN+rVV10": 0.28, "rev-vdW-DF2": 0.39, "optB88-vdW": 0.29, "HSE06-D3(BJ)": 0.1, "ωB97M-V": 0.25, "spread": "0.29 eV (104%)"}, "desorption_barrier_of_the_by_product_eV": {"r²SCAN+rVV10": 0.63, "rev-vdW-DF2": 0.58, "optB88-vdW": 0.65, "HSE06-D3(BJ)": 0.58, "ωB97M-V": 0.6, "spread": "0.07 eV (11%)"}, "vibrations": "calculated", "log10_prefactor_per_second_at_250_C": 13.2}, "other_reactions": [{"equation": "aniline → aniline*, which only swaps a proton with the face", "doubts": ["Some of these results are doubtful; see the notes after them."], "r²SCAN+rVV10": {"reaction_energy_eV": -1.37}, "notes_on_the_results": {"doubts": ["At 250 °C its product mostly falls back.", "Its saddle is very loose, or another motion's.", "Bonds other than its own changed too, and the energies include that.", "Its product is the whole molecule again, so its energy is no scission's, and its rate is only that of the swap."]}}]}}, "inhibitor_layers": {"H-terminated SiGe": {"form": "a layer of C₆H₆N and H from aniline, held by N–Si bonds, in which each molecule has opened one of the face's own bonds (aniline → C₆H₆N* + H*)", "molecules_in_the_cell": 4, "molecules_per_nm2": 3.3, "height_Å": 5.2, "bonds_to_the_face": {"N–Si": {"for_each_molecule": 1.0, "mean_Å": 1.75}}, "share_of_the_face_hidden_from_above": 0.94, "widest_opening_from_above_Å": 1.1, "widest_opening_with_one_missing_Å": 3.7, "energy_of_adding_the_first_eV": {"r²SCAN+rVV10": -0.52, "rev-vdW-DF2": -0.47, "optB88-vdW": -0.66, "HSE06-D3(BJ)": -0.58, "ωB97M-V": -0.68, "spread": "0.21 eV (40%)"}, "notes_on_the_results": {"doubts": ["By r²SCAN+rVV10 this form wouldn't be taken up in 100 s at 100 Pa and then stay for a second, between 100 and 300 °C, so the layer may not form."]}}, "HfO₂": {"form": "a layer of C₆H₆N from aniline, held by N–Hf bonds, in place of some of the face's OH (aniline + OH* → C₆H₆N* + H₂O)", "molecules_in_the_cell": 5, "molecules_per_nm2": 4.2, "height_Å": 4.2, "bonds_to_the_face": {"N–Hf": {"for_each_molecule": 1.6, "mean_Å": 2.26}}, "share_of_the_face_hidden_from_above": 0.95, "widest_opening_from_above_Å": 1.2, "widest_opening_with_one_missing_Å": 2.3, "face's_protons_left_in_the_cell": {"O–H": 3}, "energy_of_adding_the_first_eV": {"r²SCAN+rVV10": 0.23, "rev-vdW-DF2": 0.34, "optB88-vdW": 0.24, "HSE06-D3(BJ)": 0.04, "ωB97M-V": 0.19, "spread": "0.30 eV (130%)"}, "loss_by_heat": {"equation": "C₆H₆N* + H* → aniline", "doubts": ["Some of these results are doubtful; see the notes after them."], "reaction_energy_with_the_by_product_in_the_gas_eV": {"r²SCAN+rVV10": 1.11, "rev-vdW-DF2": 0.84, "optB88-vdW": 1.06, "HSE06-D3(BJ)": 1.26, "ωB97M-V": 1.13, "spread": "0.42 eV (38%)"}, "vibrations": "calculated and estimated", "log10_rate_per_molecule_per_second": {"r²SCAN+rVV10": [4.8, 6.9], "rev-vdW-DF2": [6.7, 8.0], "optB88-vdW": [0.9, 4.2, 6.4], "HSE06-D3(BJ)": [0.2, 3.6, 5.9], "ωB97M-V": [0.3, 3.7, 6.0]}, "notes_on_the_results": {"doubts": ["A stretch of its way has no located saddle, and a higher one may lie there.", "Its top has no imaginary vibration among the atoms that were moved, so it's very flat, or needs more of the face to move.", "The layer is crowded, in that its weakest molecule gains 0.5 eV less than a lone one in r²SCAN+rVV10. Any one molecule's loss can relieve that, so a fast loss may only thin the layer."]}}, "loss_by_H₂O": {"equation": "C₆H₆N* + H₂O → aniline + OH*", "doubts": ["Some of these results are doubtful; see the notes after them."], "reaction_energy_with_the_by_product_in_the_gas_eV": {"r²SCAN+rVV10": -0.2, "rev-vdW-DF2": -0.23, "optB88-vdW": -0.03, "HSE06-D3(BJ)": 0.04, "ωB97M-V": -0.04, "spread": "0.27 eV (135%)"}, "vibrations": "calculated", "log10_rate_per_molecule_per_second": {"r²SCAN+rVV10": [4.2, 4.4, 4.0], "rev-vdW-DF2": [3.8, 3.4, 3.1], "optB88-vdW": [4.4, 4.0, 3.7], "HSE06-D3(BJ)": [3.1, 2.9, 2.7], "ωB97M-V": [3.3, 3.4, 3.1]}, "notes_on_the_results": {"doubts": ["A stretch of its way has no located saddle, and a higher one may lie there.", "One of its bonds parts where no saddle was located, so its saddle is that of another stage.", "The layer is crowded, in that its weakest molecule gains 0.5 eV less than a lone one in r²SCAN+rVV10. Any one molecule's loss can relieve that, so a fast loss may only thin the layer."]}}, "notes_on_the_results": {"doubts": ["At 200 °C, with the inhibitor at 100 Pa and what it gives off at 0.1 Pa, this layer's free energy is about 1.2 eV a cell above that of the clean face, by r²SCAN+rVV10 and a lone molecule's thermal terms. So it would fill only with more of the inhibitor, or less of that gas."]}}}, "precursor_on_a_full_layer": {"H-terminated SiGe": "It wasn't calculated, since this layer isn't shown to stay at any of these temperatures, by any of the methods."}, "precursor_on_a_layer_with_one_molecule_missing": {"H-terminated SiGe": "It wasn't calculated, since this layer isn't shown to stay at any of these temperatures, by any of the methods."}, "comparison": {"about": "These are calculated steps on ideal slabs, and no forecast of whether or where a film grows, even where the methods agree. A rule that we built on such steps called 22 of 50 published cases of selective deposition rightly (44%), where always saying “no selectivity” gets 25. What follows comes from the same states as the rates above. The precursor's uptake is how often an empty site gains it for at least a second. Where the bound molecule stays that long, every collision is assumed to count, less any that a calculated saddle before that state turns back. Otherwise it's the collisions times the chance of its likeliest reaction that leaves its central atom there. It has a range where a product can fall back or carry that atom off, or where the whole molecule, if it ignored its neighbours, would fill most sites but leaves within a second, as the further step that uses that state up takes a second or no time. Where r²SCAN+rVV10 has a by-product leave within that second, its calculated exit is the further step, and gives no range. By our own criterion the inhibitor stays where a lone molecule takes the layer's form within 100 s at 100 Pa, and then can't return to the gas within a second. A form that loses an H to a metal, or an acidic one to a bare metallic nitride's N or a metal's adsorbed O (whose hop to the metal is assumed), stays instead unless it's over 0.2 eV uphill in free energy, with that H adsorbed or gone as H₂ at 0.1 Pa, and always where we lack the H's energy. The layer is then taken to be complete, unless heat removes one of its molecules, or takes one over the top of a scission on a metal (other than a β hydrogen's), within a second, which may only thin it, and the precursor then has no rate. Nor has it where a form that wouldn't last crosses such a top, or loses one of two fragments other than H, sooner than it returns to the gas. Otherwise, where no form stays the surface is taken to be clean, though a few molecules may still break there, and where only another form does, whose layer wasn't calculated, the precursor has no rate. A layer is full by our own cut-off on what a further molecule gains, and a missing molecule's site is as it was before the inhibitor came. Further bonds, cross-links and reactions of a molecule's leftover ligands are left out, and only a few sorts of loss were searched. A form that has given off a by-product is assumed not to return, though on a hydroxylated oxide it might, by taking a neighbouring OH's proton.", "the_inhibitor's_fate": {"H-terminated SiGe": {"r²SCAN+rVV10": ["reacts too slowly to stay", "doesn't stay", "doesn't stay"], "rev-vdW-DF2": ["doesn't stay", "doesn't stay", "doesn't stay"], "optB88-vdW": ["doesn't stay", "doesn't stay", "doesn't stay"], "HSE06-D3(BJ)": ["doesn't stay", "doesn't stay", "doesn't stay"], "ωB97M-V": ["reacts too slowly to stay", "doesn't stay", "doesn't stay"]}, "HfO₂": {"r²SCAN+rVV10": ["thins or decomposes", "thins or decomposes", "thins or decomposes"], "rev-vdW-DF2": ["thins or decomposes", "thins or decomposes", "thins or decomposes"], "optB88-vdW": ["thins or decomposes", "thins or decomposes", "thins or decomposes"], "HSE06-D3(BJ)": ["thins or decomposes", "thins or decomposes", "thins or decomposes"], "ωB97M-V": ["reacts too slowly to stay", "thins or decomposes", "thins or decomposes"]}}, "log10_of_the_precursor's_uptake_on_H-terminated SiGe_over_that_on_HfO₂": {"without the inhibitor": {"r²SCAN+rVV10": [-2.8, -3.5, -4.0], "rev-vdW-DF2": [-3.0, -3.7, -3.9], "optB88-vdW": [-0.7, -1.8, -2.5], "HSE06-D3(BJ)": [-1.6, -2.5, -3.1], "ωB97M-V": [-4.4, -4.8, -5.0], "spread": [3.7, 3.0, 2.5]}}, "at_250_C": {"the inhibitor": "By r²SCAN+rVV10, on H-terminated SiGe the inhibitor doesn't stay, and on HfO₂ it thins or decomposes. On HfO₂ heat removes a better-held molecule of the layer in very roughly 10^-5 s (C₆H₆N* + H* → aniline, +1.1 eV). What that leaves can differ from the calculated gap. On HfO₂ H₂O removes a better-held molecule of the layer in very roughly 10^-4 s (C₆H₆N* + H₂O → aniline + OH*, -0.2 eV). What that leaves can differ from the calculated gap.", "without the inhibitor": "By r²SCAN+rVV10, on H-terminated SiGe the precursor is taken up by reacting (Ge–H* + Hf(NMe₂)₄ → Ge–Hf(NMe₂)₃* + HNMe₂), at about 10^1 s⁻¹. On H-terminated SiGe every H is taken to stay, but some may leave as H₂ at this temperature, and the uptake at the freed atoms, which is left out, could be far faster and so overturn any lead of the other face's. On HfO₂ the precursor is taken up by reacting (O–H* + Hf(NMe₂)₄ → O–Hf(NMe₂)₃* + HNMe₂), at about 10^4 s⁻¹. Its calculated uptake is at least tenfold faster on HfO₂ by all 5 methods. It's over 1 s⁻¹ on both by r²SCAN+rVV10, rev-vdW-DF2, optB88-vdW and HSE06-D3(BJ)."}}}